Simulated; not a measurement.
{"formula": "KSiBO4", "space_group": "P31c", "property": "Bader charges", "method": {"name": "r²SCAN, with Bader's analysis of the density", "program": "our DFT code", "known_error": "In our tests on over 100 crystals, our DFT code's and VASP's mean charges of an element differed by 0.01 e in the median, and by about 0.3 e at most, in perchlorates, where our DFT code's match a calculation with all the electrons."}, "notes": ["A Bader charge is not an oxidation state: in a salt it's usually smaller, and in an alloy it also counts how the atoms share the space.", "Our own script averages the atoms' charges, and gives any maximum of the density on a bond between two like atoms of a non-metal or metalloid to those atoms.", "The remaining notes are on the crystal's structure and ground state.", "The gap in r²SCAN is typically 20 to 30% too narrow, by our tests."], "structure": {"cell": {"a": 4.811, "c": 8.133}, "sites": [["K", "2a", 0, 0, 0], ["Si", "2b", "1/3", "2/3", 0.2017], ["B", "2b", "1/3", "2/3", 0.8215], ["O", "2b", "1/3", "2/3", 0.0033], ["O", "6c", 0.0183, 0.4109, 0.764]], "relaxed_in": "r²SCAN", "starting_structure": "a calculated one, made by putting other elements into a structure from the Materials Project or the Crystallography Open Database and relaxing it with the learned potential PET-OMat"}, "values": {"mean_charges_e": {"K": 0.86, "Si": 3.34, "B": 2.47, "O": -1.67}, "mean_basin_volumes_Å3": {"K": 17.4, "Si": 2.7, "B": 1.1, "O": 14.9}}, "ground_state": {"method": "r²SCAN", "program": "our DFT code", "energy_above_hull_meV_per_atom": 25, "magnetic_order": "none"}, "run_times": {"this_property": ["Our DFT code, r²SCAN single point with Bader charges (14 atoms, 320 k-points): 43 s on 4 vCPUs (Intel Xeon)."]}}